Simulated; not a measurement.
{"formula": "Zr4Fe3Rh", "space_group": "Pmmm", "property": "electric field gradients and quadrupole couplings", "method": {"name": "r²SCAN", "program": "dft", "known_error": "In our tests on 74 crystals, none a known magnet or with a U, 83 quadrupole couplings lay typically 10% from the measured ones, but small ones can be far off, and in four salts with nearly degenerate d orbitals Fe's Mössbauer splittings were mostly 1.6 to 3 times too large."}, "notes": ["The gradients are for atoms at rest. Vzz is the tensor's principal value of largest size. A coupling is the size of eQVzz/h, for the isotope's tabulated quadrupole moment Q (Stone, IAEA, INDC(NDS)-0833, 2021). A site's number counts its element's sites in the structure's order.", "The gradients are those of the magnetic state, whose order, uneven filling of the orbitals or slight distortion can give a site a gradient or an asymmetry that the structure's symmetry forbids. Where it makes a site's atoms differ, the largest is given. An NQR line leaves out the hyperfine field of that order, which would split it.", "The remaining notes are on the crystal's structure and ground state.", "r²SCAN puts the magnetic metals Cr, Fe and Co too low in energy beside many of their compounds, so one that has been made can seem unstable, most of all where that element is among its competing phases.", "r²SCAN can give a metal moments that are too large, or that the real one lacks, and can choose the wrong order."], "caution": "Some of these results are doubtful; see the notes after them.", "structure": {"cell": {"a": 3.219, "b": 4.592, "c": 9.113}, "sites": [["Zr", "1a", 0, 0, 0], ["Zr", "1c", 0, 0, 0.5], ["Zr", "2r", 0, 0.5, 0.2423], ["Fe", "1f", 0.5, 0.5, 0], ["Fe", "2s", 0.5, 0, 0.2524], ["Rh", "1h", 0.5, 0.5, 0.5]], "relaxed_in": "r²SCAN", "starting_structure": "a calculated one from the Alexandria database"}, "values": {"sites": {"Zr1": {"Vzz_1e21_V_per_m2": -1.39, "asymmetry": 0.43, "Vzz_axis": "along b", "isotope": "91Zr", "quadrupole_coupling_size_MHz": 5.9, "highest_NQR_line_MHz": 1.71}, "Zr2": {"Vzz_1e21_V_per_m2": 0.57, "asymmetry": 0.32, "Vzz_axis": "along a", "isotope": "91Zr", "quadrupole_coupling_size_MHz": 2.41, "highest_NQR_line_MHz": 0.708}, "Zr3": {"Vzz_1e21_V_per_m2": -0.35, "asymmetry": 0.75, "Vzz_axis": "along c", "isotope": "91Zr", "quadrupole_coupling_size_MHz": 1.47, "highest_NQR_line_MHz": 0.406}, "Fe1": {"Vzz_1e21_V_per_m2": null}, "Fe2": {"Vzz_1e21_V_per_m2": -0.54, "asymmetry": 0.31}, "Rh": {"Vzz_1e21_V_per_m2": 3.7, "asymmetry": 0.27}}}, "ground_state": {"method": "r²SCAN", "program": "dft", "energy_above_hull_meV_per_atom": 89, "magnetic_order": "ferrimagnetic", "kind_of_order_is_decided_in_this_method": false}, "notes_on_the_results": {"notes": ["In 10²¹ V/m², Vzz comes out as +0.36 (asymmetry 0.49) at Fe1. That isn't given as a value, since it changes much with the k-points.", "At Zr1, a coarser mesh of k-points changes the gradient by 6%.", "At Zr2, a coarser mesh of k-points changes the gradient by 9%.", "At Fe2 and Rh, a coarser mesh of k-points may change the gradient by up to a quarter, or by 0.04 × 10²¹ V/m² where it is small.", "The remaining notes are on the crystal's structure and ground state.", "The magnetic order is undecided, since the lowest states are too close to rank with confidence."]}, "run_times": {"this_property": ["r²SCAN single point with electric field gradients, 2 runs (8 atoms, spin-polarised): 89 s (1,400 k-points) and 3.0 min (2,940 k-points) on 16 vCPUs (AMD EPYC)."]}}